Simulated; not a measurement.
{"formula": "Ti4GePN2", "space_group": "P-6m2", "property": "optical response and colour of a metal", "method": {"name": "r²SCAN", "program": "dft", "known_error": "In our tests on 21 metals, its reflectance near 633 nm missed the measured one by 4 percentage points in the median, but by 19 to 28 in copper, TiN and AuAl₂, and in an earlier test by 38 in VN."}, "notes": ["The spectrum is that of independent particles, without local fields or spin–orbit coupling. The free electrons' damping isn't calculated, but taken as 0.1 eV. The transitions between bands are smeared by 0.1 eV, and their lifetimes, which would smooth peaks and dips, are left out.", "A reflectance is a flat surface's at normal incidence, and the colour is that of its mirror reflection in daylight. They and ε are means over polarisations. The film is free-standing and has that mean ε, and the sunlight is AM1.5G. The sphere is far smaller than the wavelength, and a value for a range is a mean over photon energy.", "The lowest plasmon is taken as the first energy at which ε₁ rises through zero with an ε₂ under 2, or under 5 if that zero is sharp. The strongest peak of energy loss can lie far higher. Over 8 eV ε₁ often grazes zero, so the plasmon can be many eV wide, and another zero could have counted. Its energy hasn't been tested against measurement."], "values": {"unscreened_plasma_energy_of_free_electrons_eV": 4.01, "least_unscreened_plasma_energy_over_polarisations_eV": 2.75, "polarisation_of_plasmon_and_onset": "across c", "lowest_plasmon_eV": 16.5, "interband_onset_eV": null, "reflectance_percent": {"450 nm": 53, "550 nm": 55, "633 nm": 58, "650 nm": 58}, "permittivity_at_633_nm": {"ε1": -1.8, "ε2": 25}, "interband_ε2": {"0.5 eV": 70, "0.75 eV": 43, "1 eV": 33, "1.25 eV": 30, "1.5 eV": 26, "2 eV": 24, "3 eV": 14, "5 eV": 9.2}, "plasmonic_quality_−ε1/ε2_at_633_nm": 0.07, "colour_CIELAB": {"L*": 80, "a*": 2, "b*": 3, "C*": 3}, "sunlight_absorbed_by_an_opaque_piece_percent": 41, "daylight_through_a_10_nm_film_percent": 22, "width_of_hyperbolic_range_eV": 0.0, "absorption_of_a_small_sphere_in_water_um2_per_um3": {"400 to 700 nm": 15, "700 to 1350 nm": 4.9}, "mean_interband_ε2_from_800_to_2500_nm": 38}, "structure": {"cell": {"a": 3.097, "c": 12.012}, "sites": [["Ti", "2g", 0, 0, 0.357], ["Ti", "2h", "1/3", "2/3", 0.1693], ["Ge", "1a", 0, 0, 0], ["P", "1d", "1/3", "2/3", 0.5], ["N", "2i", "2/3", "1/3", 0.2609]], "relaxed_in": "r²SCAN", "starting_structure": "a calculated one from the Open Quantum Materials Database"}, "ground_state": {"method": "r²SCAN", "program": "dft", "energy_above_hull_meV_per_atom": 49, "magnetic_order": "none"}, "notes_on_the_results": {"notes": ["The free electrons' plasma energy is 4.01 eV (4.5 across c and 2.8 along c). The plasmon is given for light polarised across c, where the crystal conducts best. That polarisation's ε₁ first rises through zero at 1.50 eV, but with an ε₂ of 25 that is too damped to count as a plasmon. The lowest zero that is sharp, or has little loss, is the plasmon at 16.50 eV.", "For light polarised across c, the ε₂ of the transitions between bands is already over 1 at 0.3 eV, the lowest energy that is looked at, so no onset is given. A clear window, in which it stays under 1 just above the plasmon, is looked for only where the plasmon lies under 5 eV.", "At 633 nm, depending on the polarisation, it reflects 57% across c and 61% along c, a contrast of 4 points.", "The absorption of a small sphere of it in water has no strong, clear peak between 0.5 and 5 eV, but rises to 45 μm² per μm³ by 5 eV. The sphere's plasmon needs ε₁ near −3.5 and a small ε₂.", "From 5.17 eV to 5.90 eV, ε₁ is negative for one polarisation and positive for another, and that is the widest of several such stretches. But to count as hyperbolic it has to be larger in size than ε₂ in both, and no such range is 0.05 eV wide. Within that stretch it comes nearest at 5.46 eV, where ε is −1.9 + 8.0i across c and 2.1 + 8.5i along c."]}, "run_times": {"this_property": ["r²SCAN single point with independent-particle optics (8 atoms, 784 k-points, 93 bands, k·p interpolation between the k-points): 63 s on 4 vCPUs (AMD EPYC)."]}}